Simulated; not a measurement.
{"formula": "Bi2O2(TeO3)", "space_group": "Aem2", "property": "point defect", "of": {"defect": "Sb on Te's site"}, "method": {"name": "HSE06 supercell at one k-point, with the atoms held where r²SCAN+rVV10 left them after a search in PBEsol, and corrected for its size", "program": "VASP 6.6.1, with our DFT code for the band gap and the permittivities, and pydefect 0.10.1 for the correction", "known_error": "Twenty donors' levels were 0.13 eV from measured ones on average, but the eight deeper than 0.1 eV were 0.3 off and the worst 1.2."}, "notes": ["Charges from +1 to −1 were calculated, in a supercell of 96 atoms whose images lie 11.5 Å apart. There, at one mean-value k-point, away from Γ, VASP relaxed eight defect structures with PBEsol, and then, with r²SCAN+rVV10, the best at each charge that the defect held. A relaxation stops, often at its first step in the second functional, once it is predicted to gain under 4 meV more in the first or 8 meV in the second, and that gain is counted. One that runs out of steps may have up to 50 meV left. The size correction (after Kumagai and Oba) uses a static permittivity of 17 to 51 by axis.", "Only the nearest neighbours are listed, so longer bonds may be left out.", "In such a compound of Bi, HSE06's gap may be too wide as well as too narrow, and the levels' depths err with it.", "The remaining notes are on the crystal's structure and ground state.", "Without spin–orbit coupling, a wide gap in r²SCAN+rVV10 of an oxide of Bi is typically within about 10% of the measured edge of absorption."], "structure": {"cell": {"a": 11.542, "b": 16.442, "c": 5.497}, "sites": [["Bi", "4c", 0.1208, 0.25, 0], ["Bi", "4c", 0.3763, 0.25, 0.4822], ["Bi", "8d", 0.1088, 0.085, 0.4682], ["Te", "8d", 0.3685, 0.0797, 0.9602], ["O", "4a", 0, 0, 0.2671], ["O", "4c", 0.2095, 0.25, 0.3492], ["O", "8d", 0.0186, 0.1606, 0.1884], ["O", "8d", 0.2349, 0.0454, 0.1216], ["O", "8d", 0.2965, 0.1593, 0.7682], ["O", "8d", 0.4336, 0.1449, 0.2061]], "relaxed_in": "r²SCAN+rVV10", "starting_structure": "a measured one from the Crystallography Open Database"}, "values": {"host_band_gap_eV": 3.14, "stable_charges": [1, -1], "transition_levels": [{"charges": "+1/-1", "above_valence_band_eV": 1.16, "below_conduction_band_eV": 1.98}]}, "ground_state": {"method": "r²SCAN+rVV10", "program": "our DFT code", "energy_above_hull_meV_per_atom": 0, "magnetic_order": "none"}, "notes_on_the_results": {"notes": ["VASP then ran HSE06 on four of the defect's structures and on the perfect cell, with the atoms held. Those are the states that were stable in r²SCAN or might become so, and the hybrid hasn't tested any other charge. The valence-band top is the perfect cell's highest level, moved by r²SCAN's step from its k-point to the true top, and the gap of 3.1 eV is HSE06's by our DFT code. These values leave out spin–orbit coupling, which narrows the ground state's gap by 0.07 eV.", "As the Fermi level rises through the gap, the defect's charge goes from +1 to −1. (+1/−1) lies 1.16 eV above the valence-band top and 1.98 eV below the conduction-band bottom. It takes more than one electron at once (negative U), and there the charge 0 lies 0.48 eV higher.", "Counting from the valence-band top, the study from r²SCAN+rVV10's energies, in the same gap, has (+1/−1) at 1.03 eV.", "At a charge of −1, it has 3 O at 1.95 to 1.98 Å, where Te had 3 O at 1.87 Å. At a charge of +1, it has 4 O at 1.87 to 1.97 Å, where Te had 3 O at 1.87 Å, and lies 0.5 Å off the site, and one O atom has moved 1.6 Å off its site."]}, "run_times": {"this_property": ["Our DFT code, r²SCAN single point (32 atoms, 24 k-points): 40 s on 4 vCPUs (Intel Xeon 6975P-C).", "Our DFT code, r²SCAN single point (32 atoms, 96 k-points): 19 s on 16 vCPUs (AMD EPYC).", "Our DFT code, r²SCAN single point with band energies, 3 runs (32 atoms): from 35 s (48 k-points, bands at 4 k-points) to 1.9 min (24 k-points, bands at 28 k-points) on 4 vCPUs, summing to 3.4 min.", "Our DFT code, HSE06 single point with band energies (32 atoms, 24 k-points, bands at 1 k-point): 2.4 min on 32 vCPUs (AMD EPYC).", "Our DFT code, r²SCAN DFPT Γ-point phonons, permittivity and Born charges with their ground state (32 atoms, 45 k-points, further k-points of its own for the field's response): 11 s on one H100 GPU.", "Our DFT code, r²SCAN DFPT Γ-point phonons with their ground state (32 atoms, 120 k-points): 6.2 min on 16 vCPUs (AMD EPYC).", "pydefect, finite-size charge corrections, 14 runs: 2 to 4 s each on 4 vCPUs (AMD EPYC), summing to 41 s.", "Its runs, timed or not, include those on the perfect crystal, and the semilocal search for the defect's structures."]}}